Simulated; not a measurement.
{"formula": "BaAu2Zn2", "space_group": "P4/nmm", "property": "optical response and colour of a metal", "method": {"name": "r²SCAN", "program": "dft", "known_error": "In our tests on 21 metals, its reflectance near 633 nm missed the measured one by 4 percentage points in the median, but by 19 to 28 in copper, TiN and AuAl₂, and in an earlier test by 38 in VN."}, "notes": ["The spectrum is that of independent particles, without local fields or spin–orbit coupling. The free electrons' damping isn't calculated, but taken as 0.1 eV. The transitions between bands are smeared by 0.1 eV, and their lifetimes, which would smooth peaks and dips, are left out.", "A reflectance is a flat surface's at normal incidence, and the colour is that of its mirror reflection in daylight. They and ε are means over polarisations. The film is free-standing and has that mean ε, and the sunlight is AM1.5G. The sphere is far smaller than the wavelength, and a value for a range is a mean over photon energy. The dip is the lowest clear local minimum from 390 to 750 nm, and its place is only rough.", "r²SCAN puts the filled d bands of Au too high, so any transitions from them begin too low, in a true metal by some tenths of an eV.", "The lowest plasmon is taken as the first energy at which ε₁ rises through zero with an ε₂ under 2, or under 5 if that zero is sharp. The strongest peak of energy loss can lie far higher."], "structure": {"origin_choice": 2, "cell": {"a": 4.755, "c": 10.03}, "sites": [["Ba", "2c", 0.25, 0.25, 0.2456], ["Au", "2a", 0.75, 0.25, 0], ["Au", "2c", 0.25, 0.25, 0.6193], ["Zn", "2b", 0.75, 0.25, 0.5], ["Zn", "2c", 0.25, 0.25, 0.8834]], "relaxed_in": "r²SCAN", "starting_structure": "a calculated one from the Open Quantum Materials Database"}, "values": {"unscreened_plasma_energy_of_free_electrons_eV": 4.6, "least_unscreened_plasma_energy_over_polarisations_eV": 3.68, "polarisation_of_plasmon_and_onset": "across c", "lowest_plasmon_eV": 7.89, "interband_onset_eV": null, "reflectance_percent": {"450 nm": 67, "550 nm": 58, "633 nm": 64, "650 nm": 65}, "permittivity_at_633_nm": {"ε1": -9.4, "ε2": 15}, "dip_in_reflectance": {"wavelength_nm": 570, "reflectance_percent": 57}, "interband_ε2": {"0.5 eV": 61, "0.75 eV": 45, "1 eV": 32, "1.25 eV": 24, "1.5 eV": 24, "2 eV": 14, "3 eV": 6.5, "5 eV": 5.7}, "plasmonic_quality_−ε1/ε2_at_633_nm": 0.61, "colour_CIELAB": {"L*": 82, "a*": 3, "b*": -6, "C*": 7}, "sunlight_absorbed_by_an_opaque_piece_percent": 33, "daylight_through_a_10_nm_film_percent": 27, "width_of_hyperbolic_range_eV": 0.0, "absorption_of_a_small_sphere_in_water_um2_per_um3": {"400 to 700 nm": 20, "700 to 1350 nm": 5.1}, "mean_interband_ε2_from_800_to_2500_nm": 35}, "ground_state": {"method": "r²SCAN", "program": "dft", "energy_above_hull_meV_per_atom": 14, "magnetic_order": "none"}, "notes_on_the_results": {"notes": ["The free electrons' plasma energy is 4.60 eV (5.0 across c and 3.7 along c). The plasmon is given for light polarised across c, where the crystal conducts best. That polarisation's ε₁ first rises through zero at 4.23 eV, but with an ε₂ of 3.2 that is too damped to count as a plasmon. With such a loss a zero counts only if its width is under a fifth of its energy, and this one's width is 1.10 eV. The lowest zero that is sharp, or has little loss, is the plasmon at 7.89 eV. By axis, the lowest plasmons are: 7.89 eV (a zero at 4.23 eV is too damped) across c and none under 8 eV (a zero at 3.99 eV is too damped) along c.", "Up to 8 eV, the mean ε₂ of the transitions between bands has a local peak of 5.9 at 4.9 eV. For light polarised across c, the ε₂ of the transitions between bands is already over 1 at 0.3 eV, the lowest energy that is looked at, so no onset is given. A clear window, in which it stays under 1 just above the plasmon, is looked for only where the plasmon lies under 5 eV.", "Between 0.5 and 5 eV, a small sphere of it in water absorbs with its most prominent peak at 3.63 eV, where its cross-section for each volume is 115 μm² per μm³ and ε is −3.2 + 3.3i for the polarisation that absorbs most. The sphere's plasmon needs ε₁ near −3.5 and a small ε₂.", "From 4.87 eV to 5.33 eV, ε₁ is negative for one polarisation and positive for another, and that is the widest of several such stretches. But to count as hyperbolic it has to be larger in size than ε₂ in both, and no such range is 0.05 eV wide. Within that stretch it comes nearest at 5.11 eV, where ε is −1.1 + 5.6i across c and 1.1 + 5.6i along c."]}, "run_times": {"this_property": ["r²SCAN single point with independent-particle optics (10 atoms, 294 k-points, 147-point k-mesh for the optics, 148 bands, k·p interpolation between the k-points): 94 s on 4 vCPUs (AMD EPYC)."]}}